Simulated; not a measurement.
{"formula": "Au5Ga2Al2", "space_group": "P-1", "property": "Bader charges", "method": {"name": "r²SCAN, with Bader's analysis of the density", "program": "our DFT code", "known_error": "In our tests on over 100 crystals, our DFT code's and VASP's mean charges of an element differed by 0.01 e in the median, and by about 0.3 e at most, in perchlorates, where our DFT code's match a calculation with all the electrons."}, "notes": ["Sites are numbered by element in the order of the structure's list, and are given only where an element's atoms differ by 0.05 e or more.", "A Bader charge is not an oxidation state: in a salt it's usually smaller, and in an alloy it also counts how the atoms share the space.", "Our own script averages the atoms' charges, and gives any maximum of the density on a bond between two like atoms of a non-metal or metalloid to those atoms.", "Electrons between the atoms, as in an electride, count as an atom's unless the density has a maximum there.", "The values leave out spin–orbit coupling."], "structure": {"cell": {"a": 4.492, "b": 5.162, "c": 7.11, "alpha": 79.41, "beta": 77.56, "gamma": 85.32}, "sites": [["Au", "1a", 0, 0, 0], ["Au", "2i", 0.3071, 0.7794, 0.5465], ["Au", "2i", 0.4933, 0.6693, 0.1419], ["Ga", "2i", 0.2577, 0.2061, 0.2363], ["Al", "2i", 0.0956, 0.3013, 0.6551]], "relaxed_in": "r²SCAN", "starting_structure": "a calculated one from the Alexandria database"}, "values": {"mean_charges_e": {"Au": -0.99, "Ga": 0.61, "Al": 1.86}, "charges_of_unlike_sites_e": {"Au1": -0.87, "Au2": -1.32, "Au3": -0.72}, "mean_basin_volumes_Å3": {"Au": 23.2, "Ga": 13.8, "Al": 7.2}}, "ground_state": {"method": "r²SCAN", "program": "our DFT code", "energy_above_hull_meV_per_atom": 67, "magnetic_order": "none"}, "run_times": {"this_property": ["Our DFT code, r²SCAN single point with Bader charges (9 atoms, 600 k-points): 22 s on 16 vCPUs (AMD EPYC)."]}}